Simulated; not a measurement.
{"film": "amorphous InGaZnO₄ (cooled at 270 K/ps)", "defect": "one H in an oxygen vacancy", "method": "Plane-wave PAW DFT in VASP 6.6.1, with the potentials In_d, Ga_d_GW, Zn, O and H, at 450 eV, in a periodic amorphous cell of about 72 metal atoms, made self-consistent at the one k-point (¼, ¼, ¼). Each run begins with a rough one in PBEsol, which in a charged cell gives a BRMIX warning, as it starts from neutral atoms. Every run is a single point at a structure that r²SCAN relaxed in our DFT code, in a cell that a learned potential had quenched. A defect's structure is a minimum from a search about one site. It needn't be the lowest there, nor its charge the stable one. The cell has one defect for about 100 O, and a uniform background cancels any charge. Its O are matched to the perfect film's by the least movement, which also names any vacant site, and a distance from the defect is from the nearest of that site and its H. r²SCAN and LAK are meta-GGAs, and HSE06 is a screened hybrid. A shift is a core electron's binding energy, as XPS sees it, less its element's mean in the perfect cell. An initial-state shift has no hole, and is that of the depth of r²SCAN's 1s level, for the metals too. A shift with the hole comes from the cost in total energy of taking an electron from one atom's O 1s, In 3d, Ga 2p or Zn 2p shell and out of the cell, while the valence electrons relax, without spin, and the atoms and the other core electrons are held. That cost less the 1s level's depth is set against its mean over eight O, or two atoms of that metal, drawn at random from the perfect cell, and the difference is added to the initial-state shift. A defect's cell is aligned with the perfect one on the levels of the half of the atoms that lie furthest from the defect. The atoms described are any hydroxyl's O, the nearest metal to any H on metal and, where electrons are trapped, the nearby metal or pair of metals whose spheres gain most s electrons in r²SCAN. Beside an H, those must also match the metals that hold the electrons in our DFT code. If that leaves no O or no metal, the most changed one is added, which is that within 4 Å whose 1s level the defect moves most, up or down. In, Ga and Zn count as bonded to O within 2.65, 2.35 and 2.5 Å, and to H within 2.45, 2.2 and 2.25, and H to O within 1.3.", "film's_making": "The film is modelled by 8 cubic, periodic and stoichiometric cells of 168 atoms, with no surface and no hydrogen of their own. A learned potential cooled each from a melt, at 270 K/ps from 1,900 to 700 K, at no pressure. r²SCAN relaxed the cells to zero pressure, though a cube keeps a shear stress of about 1 GPa, and aged them: it put a vacancy (neutral, and +2) or a proton at each O, or a hydride beside each metal atom, relaxed, undid that and relaxed again, and kept any form that was over 0.04 eV lower with no O–O or metal–metal bond. A wider search can still find lower ones. A sputtered or ALD film isn't made so, and its structure may differ.", "known_errors": "An initial-state shift can have the wrong sign beside a defect: in our first 450 or so defects, r²SCAN's hole added 0.4 to 1.0 eV at a hydroxyl, and took 0.3 to 1.0 eV from a metal with trapped electrons, 0.2 ± 0.1 from a hydride's metal and 0.1 ± 0.2 from an O beside a vacancy. Beside a charged defect that was alone, with no free carriers, the shifts would be roughly 0.2 eV higher for each positive charge and lower for each negative one, which can be 100% of them, and that isn't added. The few drawn atoms leave the zero of the shifts with a hole unsure by about 0.04 eV, or 8% of a shift of 0.5 eV. In five defects' cells, a cutoff of 600 eV or four k-points moved r²SCAN's shifts by at most 0.01 eV, or 2% of their mean size. Between gases, such shifts were within about 5% of those of PySCF with all electrons, though each metal had only two or three gases. No larger cell was tried, and no second code has repeated a film.", "lab_check": "Against hydroxyls' measured O 1s shifts in eight crystalline hydroxides and oxyhydroxides, r²SCAN's were 14% (0.16 eV) off on average, mostly too small, which passes our bar of 25%. LAK's and HSE06's were 12% off. In amorphous InGaZnO₄, ZnGa₂O₄ and ZnAl₂O₄, seven separations of O 1s from a metal's line, less the same in that metal's own oxide, were 92% (0.23 eV) off in r²SCAN, which misses that bar, though the sources themselves scatter by 0.1 to 0.3 eV. The shifts of metal–metal bonds in GaSe and InSe had the right sign and were 33% too small, but are too few for a test. No shift at a vacancy or a hydride was checked.", "series": "XPS shifts: single H atoms in oxygen vacancies in amorphous InGaZnO₄ (cooled at 270 K/ps)", "cell": {"name": "cell 3, site 121", "atoms_with_no_defect": "In24 Ga24 Zn24 O96", "side_Å": 13.01, "film's_density_g/cm³": 5.75}, "charge": "−1", "hydrogen_is": "H on metal", "metals_about_the_vacant_site_in_the_perfect_film": "In2Zn2", "atoms_within_4_Å_of_the_defect_or_described_below,_by_their_numbers_in_this_cell,_xyz_in_Å": "the vacant site: -0.14 -0.37 -0.09; H 167: 0.00 0.00 0.00; Zn 55: -0.57 0.72 1.45; In 14: 1.85 -0.47 0.10; In 2: -0.72 -2.59 -1.08; O 86: 1.47 -1.95 -1.65; O 142: 2.22 1.52 0.77; Zn 60: -2.83 0.19 -0.68; O 129: -2.27 -1.34 -1.71; O 109: -2.49 0.60 1.28; O 163: 1.65 -2.13 1.44; O 79: 0.75 0.35 2.94; O 97: 0.07 2.67 1.60; O 136: -2.18 1.79 -1.61; O 132: 0.77 2.68 -1.75; Ga 28: -0.73 2.08 -2.64; Zn 52: 1.23 3.25 0.02; O 125: -0.16 0.51 -3.45; In 1: -0.54 -3.47 1.51; O 158: 3.01 0.54 -1.80; In 4: 1.72 -0.39 -3.27; Ga 40: 1.50 2.05 2.74; O 82: -1.59 -2.04 2.95; Zn 49: 1.95 -1.28 3.17", "about_this_form": ["Its H is bonded as at charge +1, and metals nearby trap the two further electrons. Except in Ga-rich films with no In, such forms nearly always lie over their site's form at +1 in HSE06, even with the Fermi level at the conduction edge.", "The film doesn't go back once this defect is undone, so its changes include a lasting rearrangement."], "atoms": [{"line": "O 1s of atom 82", "is": "the most changed O within 4 Å", "neighbours_(and_how_many_O_each_metal_has)": "Ga at 2.04 Å (5 O), Zn at 2.10 Å (5 O), In at 2.25 Å (5 O), In at 2.29 Å (5 O)", "from_the_defect_Å": 3.76, "in_the_perfect_film": "Zn at 2.01 Å (4 O), In at 2.11 Å (5 O), Ga at 2.12 Å (5 O)", "moved_from_there_Å": 0.29, "initial-state_shift_in_r²SCAN_eV": -0.36, "of_which_the_change_from_the_perfect_film_eV": -0.35, "shift_with_the_hole_eV": {"r²SCAN": -0.66, "LAK": -0.68, "HSE06": -0.68}}, {"line": "Zn 2p of atom 55", "is": "the nearest metal to an H on metal", "neighbours": "O at 1.93, 2.03 and 2.06 Å; H at 1.72 Å; nearest metal Ga at 2.78 Å", "from_the_defect_Å": 1.72, "in_the_perfect_film": "O at 2.00, 2.01, 2.01 and 2.01 Å; nearest metal Zn at 2.71 Å", "moved_from_there_Å": 1.08, "initial-state_shift_in_r²SCAN_eV": 0.96, "of_which_the_change_from_the_perfect_film_eV": 0.61, "shift_with_the_hole_eV": {"r²SCAN": 0.67, "LAK": 0.67, "HSE06": 0.68}}, {"line": "In 3d of atom 2", "is": "a metal with a share of the trapped electrons", "neighbours": "O at 2.09, 2.13 and 2.36 Å; nearest metal In at 2.74 Å", "from_the_defect_Å": 2.5, "in_the_perfect_film": "O at 2.04, 2.10, 2.15, 2.19 and 2.27 Å; nearest metal Ga at 3.21 Å", "moved_from_there_Å": 0.55, "s_electrons_gained_in_r²SCAN": 0.23, "initial-state_shift_in_r²SCAN_eV": 0.4, "of_which_the_change_from_the_perfect_film_eV": -0.08, "shift_with_the_hole_eV": {"r²SCAN": -0.05, "LAK": -0.05, "HSE06": -0.06}}], "other_atoms_within_4_Å": {"columns": "the atom (and its neighbours), its distance from the defect in Å, its initial-state shift in r²SCAN, and the change in that from the perfect film, in eV", "rows": ["In 14 (5 O and 1 H, was 5 O) 1.91 0.41 0.38", "O 86 (In3Ga) 2.74 0.80 -0.19", "O 142 (In2GaZn) 2.80 -0.32 -0.08", "Zn 60 (4 O) 2.81 -0.35 0.08", "O 129 (InGaZn) 2.85 -0.13 -0.20", "O 109 (Zn4) 2.87 0.43 0.15", "O 163 (In3Zn) 2.94 -0.39 -0.34", "O 79 (GaZn3) 3.05 0.14 -0.10", "O 97 (InGaZn2, was InGaZn) 3.12 0.15 0.10", "O 136 (GaZn2) 3.25 -0.67 -0.12", "O 132 (InGaZn) 3.29 -0.21 -0.19", "Ga 28 (4 O) 3.44 -0.58 -0.10", "Zn 52 (5 O, was 4 O) 3.47 -0.14 -0.43", "O 125 (In2Ga) 3.47 -0.08 -0.21", "In 1 (5 O) 3.52 0.04 -0.10", "O 158 (In3Ga, was In2Ga) 3.55 0.37 0.16", "In 4 (5 O, was 6 O) 3.68 0.44 -0.05", "Ga 40 (5 O) 3.74 0.01 0.15", "Zn 49 (4 O) 3.94 -0.16 -0.16"]}, "initial-state_shifts_in_r²SCAN_of_the_cell's_95_O": {"mean_change_from_the_perfect_film_of_the_12_within_4_Å_eV": -0.11, "greatest_eV": {"here": 0.91, "at_the_same_sites_in_the_perfect_film": 1.0}, "number_over_+0.8_eV": {"here": 2, "at_the_same_sites_in_the_perfect_film": 6}}, "rough_addition_to_the_shifts_beside_the_defect_if_it_were_alone,_with_no_background_or_free_carriers,_as_a_point_charge_in_the_film's_calculated_static_permittivity_eV": -0.21, "mean_seconds_for_one_hole_on_16_vCPUs,_with_the_last_two_starting_from_r²SCAN's_orbitals": {"the start in PBEsol": 248, "r²SCAN": 420, "LAK": 501, "HSE06": 2484}, "run_times": ["r²SCAN ground state, with core levels and field gradients, in VASP, 2 runs (168 atoms): 626 to 650 s each on 16 vCPUs (AMD EPYC).", "single points with a core hole in r²SCAN, then LAK, then HSE06, in VASP, 3 runs (168 atoms): 2,538 to 5,001 s each on 16 vCPUs (AMD EPYC, Intel Xeon).", "LAK ground state, with core levels and field gradients, in VASP (168 atoms): 810 s on 16 vCPUs (Intel Xeon).", "HSE06 ground state, with core levels and field gradients, in VASP (168 atoms): 2,819 s on 16 vCPUs (AMD EPYC)."]}